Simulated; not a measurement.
{"material": "amorphous Ta₃₂Zr₃₁Hf₂₅Si₁₂ oxide", "nominal_atomic_percent": {"Hf": 7.91, "O": 68.35, "Si": 3.8, "Ta": 10.13, "Zr": 9.81}, "how_its_cells_were_made": "The learned potential PET-MAD-S 1.6 cooled 6 melts of about 100 atoms (starting temperature 4200 to 4400 K) at 93 to 98 K/ps, with its pressure corrected to DFT's, to 45% of their starting temperature, and then to 300 K in a few ps. VASP, in r²SCAN+rVV10 without spin, then relaxed each glass's atoms and volume at 0 K. Springs kept the hot anions from pairing. So fast a quench leaves more disorder than a real glass has, and the composition may really crystallise or unmix.", "cells": 6, "density": {"method": "The volume that VASP's r²SCAN+rVV10 gave after the learned potential's quench.", "known_error": "It was 4% from the measured density (root mean square) in 45 oxide glasses and dense films.", "g_per_cm3": 6.64}, "thermal_conductivity": {"method": "Calculated by the harmonic theory of Allen and Feldman, in r²SCAN+rVV10 without spin, by our plane-wave PAW DFT code. That relaxed each cell's atoms again at its volume, to 0.003 eV/Å, and found its force constants by perturbation theory, at 500 eV and Γ. They were interpolated to 4×4×4 wavevectors, with the long-ranged forces of the Born charges. A mode's diffusivity sums its couplings to the others by the heat flux, and we gave that sum's delta function a Gaussian's standard deviation of 1.1 to 1.2 meV, which is four spacings of the lower half of the modes. The modes have Bose–Einstein statistics, and the structure is frozen at every temperature. Anharmonicity, the long free paths of sound waves, any electrons' heat and a film's interfaces are left out.", "known_error": "It usually reads low, and it failed its check on films. For about 55 bulk oxide glasses at room temperature, it gave a median 0.8 of the measured value, and 0.65 to 1.1 for eight in ten. About a quarter of those were measured as diffusivities, which we multiplied by our own heat capacities. For 19 oxide and nitride films the median was 0.8 too, but that range was 0.5 to 1.6, and it predicted the changes between one laboratory's films no better than assuming none. In–Zn and In–Ga–Zn oxides read 0.45 to 0.75, and no oxide of Hf or Zr could be checked. Other temperatures are nearly unchecked, and the cold values can be much lower still, as Si₃N₄'s was at 100 K.", "numerical_tests": "In tests on three to fourteen oxide cells each, other k-points, a higher cutoff or HSE06 moved the value at 300 K by under 2%. Twice the atoms moved Al₂O₃'s by 2%, and SiO₂'s by −1 ± 8%. VASP's force constants, with our own sum, agreed within 3% in two cells.", "cautions": ["Some of these results are doubtful; see the notes after them."], "at_300_k_w_per_m_k": 0.726, "its_standard_error_over_the_cells": 0.01, "by_cell_at_300_k_w_per_m_k": {"1": 0.751, "2": 0.675, "3": 0.756, "4": 0.721, "5": 0.733, "6": 0.719}, "thermal_diffusivity_at_300_k_mm2_per_s": 0.32, "by_temperature_w_per_m_k": {"100 K": 0.369, "150 K": 0.502, "200 K": 0.601, "250 K": 0.673, "300 K": 0.726, "400 K": 0.795, "500 K": 0.835, "600 K": 0.859}, "notes_on_the_results": {"cautions": ["In cells 3 and 5, some interpolated modes away from Γ are imaginary, and are left out."]}}, "minimum_thermal_conductivity": {"method": "Cahill and Pohl's formula, for comparison, with the speeds of sound from Voigt's averages of VASP's r²SCAN+rVV10 elastic constants. For those a learned potential proposed how the ions follow a strain.", "known_error": "For about 75 oxides and nitrides, the value at 300 K was a median 1.0 times the measured one, and 0.7 to 1.6 for eight in ten. Such cells' Young's moduli average about a fifth under the measured ones, so the speeds are probably a tenth low.", "longitudinal_and_transverse_speeds_km_per_s": [4.46, 2.4], "at_300_k_w_per_m_k": 0.84, "at_high_temperature_w_per_m_k": 0.92}, "thermodynamics": {"method": "Our harmonic sums over the same r²SCAN+rVV10 modes of our DFT code, at constant volume.", "known_error": "They weren't checked against measurements. They leave out anharmonicity, expansion, the glass transition and the configurational entropy.", "heat_capacity_j_per_g_k": {"100 K": 0.142, "150 K": 0.212, "200 K": 0.268, "250 K": 0.31, "300 K": 0.341, "400 K": 0.384, "500 K": 0.409, "600 K": 0.424}, "vibrational_entropy_at_300_k_j_per_k_and_mole_of_atoms": 19.4, "zero_point_energy_mev_per_atom": 73.5}, "vibrations": {"method": "Our sums over the same harmonic r²SCAN+rVV10 modes and Allen–Feldman diffusivities of our DFT code, with the cells pooled. A participation ratio is 1 where all atoms share a mode's energy equally.", "known_error": "They weren't checked against measurements. In four cells of various glasses, VASP's wavenumbers agreed within about 5 cm⁻¹ (root mean square). So small a cell describes the lowest band poorly, and overstates a localised mode's participation ratio.", "columns": ["per cent of the modes", "their mean diffusivity in mm²/s", "per cent of the conductivity at 300 K", "their mean participation ratio at Γ", "per cent of the infrared intensity at Γ, by the Born charges of every cell"], "by_wavenumber_per_cm": {"0 to 100": [9.4, 0.558, 22.2, 0.24, 0.6], "100 to 200": [17.5, 0.355, 25.5, 0.34, 4.0], "200 to 300": [16.2, 0.289, 17.8, 0.39, 10.5], "300 to 400": [13.4, 0.263, 12.0, 0.36, 17.9], "400 to 500": [12.7, 0.243, 9.2, 0.29, 17.7], "500 to 600": [9.5, 0.225, 5.3, 0.23, 15.0], "600 to 700": [7.3, 0.271, 4.0, 0.21, 13.1], "700 to 800": [4.9, 0.306, 2.4, 0.2, 7.2], "800 to 900": [4.3, 0.204, 1.1, 0.14, 6.0], "900 to 1000": [3.0, 0.117, 0.3, 0.09, 3.7], "1000 to 1100": [1.4, 0.106, 0.1, 0.04, 3.8], "1100 to 1200": [0.2, 0.033, 0.0, 0.02, 0.4]}}, "dielectric_response": {"method": "Perturbation theory in r²SCAN+rVV10 by our DFT code, on a shifted 2×2×2 mesh, with the ions' part from the harmonic modes at Γ. One soft mode can dominate that part in a cell, so these are medians over every cell.", "known_error": "These weren't themselves checked against measurements. In 356 oxide cells both constants were a median 2% above those of a method in VASP, whose static constant erred by about 25% against measured oxides. That one was 1.6 to 1.8 times too high for five of nine films with much La or Zr, and only 0.4 to 0.6 of the four highest measured constants, those of Nb₂O₅, SrTa₂O₆, LaLuO₃ and a bismuth borate.", "electronic_dielectric_constant": 4.01, "static_dielectric_constant": 17.1, "mean_born_charges_e": {"Hf": 5.01, "O": -2.37, "Si": 3.77, "Ta": 5.63, "Zr": 5.13}}, "run_times": ["r²SCAN+rVV10 relaxation, perturbation theory with a field and Allen–Feldman sums in our DFT code, 6 runs (98 to 101 atoms): 582 to 701 s each on 16 vCPUs (AMD EPYC)."]}